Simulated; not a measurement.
{"formula": "PbS", "space_group": "Fm-3m", "property": "a dopant's or impurity's charge states, levels and formation energy", "of": {"defect": "interstitial Cr"}, "series": ["Guests between the atoms in PbS (Fm-3m)", "Cr between the atoms in different crystals"], "results": {"r²SCAN+rVV10": {"method": {"name": "r²SCAN+rVV10 supercell at one k-point, searched from several starting structures in PBEsol, corrected for its size, and set against HSE06's band edges, with the energies of the states that are stable or nearly so from a larger supercell of 128 atoms at four k-points", "program": "VASP 6.6.1 for the supercells and the alignment of the band edges, and our DFT code for the host's permittivities, gap in HSE06 and competing phases, with our own scripts for the search, the relaxations and the size correction", "known_error": "As it's run here, against 10 measured levels of interstitials (all in Si or Ge), this method was 0.08 eV off on average, or 7% of the gap (18% at worst), where guessing mid-gap is 27% off. Any that it didn't find in the gap (2) count as at its edge. That passed our mark. For impurities of all sorts it missed our pass mark in Ge, since it lacked over a fifth of the levels and it often mistook the change from one guest to another: 29 levels were 24% of the gap off on average, and mostly too high. The tests of the method as it's run here weren't blind: the calculation, and our rules for which values count, were refined after results on those cases had been seen, though nothing was fitted to them. Formation energies were checked only for 8 interstitial 3d metals in Si, and were 0.43 eV (16%) from measured ones on average, and mostly too low.", "formation_energies": "They are VASP's, all raised by 0.02 eV, which is our DFT code's difference from it on single points at a charge of +1, each with its own elements. That is because VASP's PAW files here are lighter."}, "values": {"host_band_gap_in_HSE06_eV": 0.8, "stable_charges": [3, 2, 1, 0], "further_charges_may_be_stable": true, "transition_levels": [{"charges": "+3/+2", "above_valence_band_eV": 0.06, "below_conduction_band_eV": 0.75}, {"charges": "+2/+1", "above_valence_band_eV": 0.33, "below_conduction_band_eV": 0.48}, {"charges": "+1/0", "above_valence_band_eV": null, "below_conduction_band_eV": null}], "formation_energy_with_fermi_level_at_valence_band_top_eV": {"+3": 0.94, "+2": 1.0, "+1": 1.32, "0": null}, "formation_energy_with_fermi_level_in_mid_gap_eV": 1.73, "growth_for_these_energies": {"favours_the_defect": "most", "chemical_potentials_from_elements_at_0_K_eV": {"Cr": -0.69}, "in_equilibrium_with": ["elemental Pb", "solid PbCr₅S₈ (structure by analogy)"]}, "unpaired_electrons": {"+3": 3, "+2": 4, "+1": 5}, "capture_of_a_carrier": {"check_of_the_relaxation_energy": {"method": "r²SCAN+rVV10 in VASP, on its own structures, corrected for each cell's size", "in_the_first_supercell_at_one_k_point_eV": 0.33, "in_128_atoms_with_four_k_points_eV": 0.35}, "charge_before": 2, "captures": "electron", "zero_phonon_line_eV": 0.48, "relaxation_energy_eV": 0.33, "mean_phonon_energy_meV": 22, "huang_rhys_factor": 15.4, "classical_barrier_to_nonradiative_capture_eV": 0.02, "emission_peak_if_radiative_eV": null, "emission_width_at_300_K_eV": null}}, "bader_charges": {"method": "Bader's partition of r²SCAN+rVV10's density in our DFT code, on VASP's structures and spins, in units of e. They are usually much smaller than formal charges.", "by_the_cell's_charge": {"+3": {"guest": 1.24, "nearest_neighbours": [{"element": "Pb", "count": 2, "mean_charge": 0.97, "in_the_perfect_crystal": 1.06}, {"element": "S", "count": 4, "mean_charge": -1.02, "in_the_perfect_crystal": -1.06}]}, "+2": {"guest": 1.1, "nearest_neighbours": [{"element": "Pb", "count": 1, "mean_charge": 0.94, "in_the_perfect_crystal": 1.06}, {"element": "S", "count": 4, "mean_charge": -1.07, "in_the_perfect_crystal": -1.06}]}, "+1": {"guest": 0.94, "nearest_neighbours": [{"element": "Pb", "count": 4, "mean_charge": 0.96, "in_the_perfect_crystal": 1.06}, {"element": "S", "count": 4, "mean_charge": -1.1, "in_the_perfect_crystal": -1.06}]}}}, "second_code": {"method": "Our DFT code repeated the stable states in r²SCAN+rVV10 as single points on VASP's structures and spins, with its own PAW files and its own energies of the elements. It then searched each for a lower electronic state, with the spin free and the atoms held. The structures, the band edges, any change in a larger supercell and any hydrogen-like estimate are taken from the first calculation, so those aren't checked.", "levels_above_valence_band": {"(+3/+2)": {"VASP_eV": 0.06, "dft_eV": 0.08, "difference_as_percent_of_the_gap": 3.1}, "(+2/+1)": {"VASP_eV": 0.33, "dft_eV": 0.35, "difference_as_percent_of_the_gap": 2.6}}, "formation_energy_from_the_elements_in_mid_gap": {"VASP_eV": 1.02, "dft_eV": 1.04, "difference_as_percent": 2.1}, "search_by_charge": {"+3": "It found no state more than 0.05 eV lower.", "+2": "It found no state more than 0.05 eV lower.", "+1": "It found no state more than 0.05 eV lower."}}}, "HSE06": {"method": {"name": "HSE06 supercell at one k-point, with the atoms relaxed from where r²SCAN+rVV10 left them after a search in PBEsol, and corrected for its size, with r²SCAN+rVV10's changes of energy in a larger supercell of 128 atoms at four k-points", "program": "Our DFT code, after the semilocal runs in VASP 6.6.1, with our own scripts for the search, the relaxations and the size correction", "known_error": "As it's run here, against 9 measured levels of interstitials (all in Si or Ge), this method was 0.13 eV off on average, or 12% of the gap (28% at worst), where guessing mid-gap is 26% off. Any that it didn't find in the gap (2) count as at its edge. That missed our pass mark, since it lacked over a fifth of the levels. It gave no value for 1 more. For impurities of all sorts it missed our pass mark in Ge, since it lacked over a fifth of the levels and it often mistook the change from one guest to another: 30 levels were 24% of the gap off on average, and mostly too high. The tests of the method as it's run here weren't blind: the calculation, and our rules for which values count, were refined after results on those cases had been seen, though nothing was fitted to them."}, "values": {"host_band_gap_eV": 0.8, "stable_charges": [2, 1, 0], "further_charges_may_be_stable": true, "transition_levels": [{"charges": "+2/+1", "above_valence_band_eV": 0.39, "below_conduction_band_eV": 0.42}, {"charges": "+1/0", "above_valence_band_eV": null, "below_conduction_band_eV": null}], "capture_of_a_carrier": {"check_of_the_relaxation_energy": {"method": "r²SCAN+rVV10 in VASP, on its own structures, corrected for each cell's size", "in_the_first_supercell_at_one_k_point_eV": 0.33, "in_128_atoms_with_four_k_points_eV": 0.35}, "charge_before": 2, "captures": "electron", "zero_phonon_line_eV": 0.42, "relaxation_energy_eV": 0.42, "mean_phonon_energy_meV": 21, "huang_rhys_factor": 20.0, "classical_barrier_to_nonradiative_capture_eV": 0.0, "emission_peak_if_radiative_eV": null, "emission_width_at_300_K_eV": null}}}, "DD-RSH-CAM": {"method": {"name": "DD-RSH-CAM supercell at one k-point, with the atoms relaxed from where r²SCAN+rVV10 left them after a search in PBEsol, and corrected for its size, with r²SCAN+rVV10's changes of energy in a larger supercell of 128 atoms at four k-points", "program": "Our DFT code, after the semilocal runs in VASP 6.6.1, with our own scripts for the search, the relaxations and the size correction", "known_error": "As it's run here, against 9 measured levels of interstitials (all in Si or Ge), this method was 0.23 eV off on average, or 20% of the gap (54% at worst), and mostly too high, where guessing mid-gap is 26% off. Any that it didn't find in the gap (2) count as at its edge. That missed our pass mark, since it lacked over a fifth of the levels. It gave no value for 1 more. For impurities of all sorts it missed our pass mark in Ge, since it lacked over a fifth of the levels and it often mistook the change from one guest to another: 30 levels were 23% of the gap off on average, and mostly too high. The tests of the method as it's run here weren't blind: the calculation, and our rules for which values count, were refined after results on those cases had been seen, though nothing was fitted to them."}, "values": {"host_band_gap_eV": 0.59, "stable_charges": [2, 1, 0], "further_charges_may_be_stable": true, "transition_levels": [{"charges": "+2/+1", "above_valence_band_eV": 0.44, "below_conduction_band_eV": 0.15}, {"charges": "+1/0", "above_valence_band_eV": null, "below_conduction_band_eV": null}], "capture_of_a_carrier": {"check_of_the_relaxation_energy": {"method": "r²SCAN+rVV10 in VASP, on its own structures, corrected for each cell's size", "in_the_first_supercell_at_one_k_point_eV": 0.3, "in_128_atoms_with_four_k_points_eV": 0.31}, "charge_before": 1, "captures": "hole", "zero_phonon_line_eV": 0.44, "relaxation_energy_eV": 0.35, "mean_phonon_energy_meV": 21, "huang_rhys_factor": 16.9, "classical_barrier_to_nonradiative_capture_eV": 0.01, "emission_peak_if_radiative_eV": null, "emission_width_at_300_K_eV": null}}}}, "formation_energy_from_the_elements_in_mid_gap": {"about": "The guest comes from its element at 0 K, and any atom that it replaces returns to its own, so no compound limits their chemical potentials. The Fermi level is in the middle of HSE06's gap, and each method has its own lowest charge there. The elements have r²SCAN's structures and magnetic orders in each method, but for weak moments and moves worth under 0.05 eV, and any change that r²SCAN found in a larger supercell is added in each. Unless it's noted otherwise, the r²SCAN and rev-vdW-DF2 values are VASP's, shifted by our DFT code's difference from it on single points in r²SCAN. The HSE06 value comes from the same code and supercells as its levels, with no dispersion forces. The rev-vdW-DF2 value comes from single points in VASP on r²SCAN's structures and spins, at each charge within 0.5 eV of the lowest in r²SCAN. HSE06's and rev-vdW-DF2's formation energies haven't been checked against measurements.", "r²SCAN+rVV10": {"program": "VASP, shifted towards our DFT code", "charge": 1, "energy_eV": 1.04}, "HSE06": {"no_value": "It isn't settled in this method."}, "rev-vdW-DF2": {"program": "VASP, shifted towards our DFT code", "charge": 1, "energy_eV": 1.55}, "agreement": {"on_the_sign": "they agree", "spread_eV": 0.51, "spread_as_percent_of_the_mean_size": 39}}, "explaining_quantities": {"about": "These are for the first supercell, and the charges that came out stable, except those whose energy is only an estimate. Each functional relaxes from the last one's structure, and stops once it's predicted to gain under 8 meV more (16 in r²SCAN, after its first step), so distances may be a few hundredths of an Å off its own minimum, or still the last one's. One k-point can split bonds that should be equal, by as much as 6% for a soft centre in a narrow gap, and so a splitting of that size doesn't show a real distortion. A guest's move off its site may be false too. Orbitals are Kohn–Sham ones at the supercell's one k-point, which misses the band edges, and count from that functional's own valence-band top with no correction for the cell's charge, so they aren't transition levels. The nearest atoms needn't all be bonded.", "host_band_edges_on_r²SCAN+rVV10's_structure_with_the_mean_potentials_aligned": {"r²SCAN+rVV10": {"valence_band_top_eV": 0.0, "conduction_band_bottom_eV": 0.6}, "HSE06": {"valence_band_top_eV": -0.15, "conduction_band_bottom_eV": 0.66}}, "host_static_permittivity_in_r²SCAN_principal_values": [217.1, 217.1, 217.1], "r²SCAN+rVV10": {"moments_and_shares": "within VASP's atomic spheres", "by_charge": {"+3": {"nearest_atoms_Å": {"S": [2.36, 2.36, 2.37, 2.37], "Pb": [2.84, 2.84]}, "largest_move_of_a_host_atom_Å": 0.43, "the_cell's_moment_μB": 3, "moment_on_the_guest_μB": 2.72, "highest_filled_orbital": {"eV": -0.4, "percent_on_the_guest": 11}, "lowest_empty_orbital": {"eV": 0.2, "percent_on_the_guest": 55}}, "+2": {"nearest_atoms_Å": {"S": [2.41, 2.41, 2.44, 2.49], "Pb": [2.81, 2.95]}, "largest_move_of_a_host_atom_Å": 0.44, "the_cell's_moment_μB": 4, "moment_on_the_guest_μB": 3.2, "highest_filled_orbital": {"eV": -0.19, "percent_on_the_guest": 58}, "lowest_empty_orbital": {"eV": 0.44, "percent_on_the_guest": 52}}, "+1": {"nearest_atoms_Å": {"S": [2.48, 2.48, 2.5, 2.51], "Pb": [2.89, 2.9, 2.91, 2.92]}, "largest_move_of_a_host_atom_Å": 0.35, "the_cell's_moment_μB": 5, "moment_on_the_guest_μB": 3.5, "highest_filled_orbital": {"eV": 0.17, "percent_on_the_guest": 52}, "lowest_empty_orbital": {"eV": 0.86, "percent_on_the_guest": 1}}}}, "HSE06": {"moments_and_shares": "Hirshfeld's and Voronoi's, in our DFT code", "by_charge": {"+2": {"nearest_atoms_Å": {"S": [2.42, 2.43, 2.44, 2.54], "Pb": [2.76, 2.96]}, "largest_move_of_a_host_atom_Å": 0.45, "the_cell's_moment_μB": 4, "moment_on_the_guest_μB": 3.53, "highest_filled_orbital": {"eV": -0.48, "percent_on_the_guest": 3}, "lowest_empty_orbital": {"eV": 1.05, "percent_on_the_guest": 23}}, "+1": {"nearest_atoms_Å": {"S": [2.5, 2.5, 2.52, 2.53], "Pb": [2.89, 2.9, 2.91, 2.91]}, "largest_move_of_a_host_atom_Å": 0.35, "the_cell's_moment_μB": 5, "moment_on_the_guest_μB": 3.95, "highest_filled_orbital": {"eV": 0.01, "percent_on_the_guest": 35}, "lowest_empty_orbital": {"eV": 1.1, "percent_on_the_guest": 4}}}}, "DD-RSH-CAM": {"moments_and_shares": "Hirshfeld's and Voronoi's, in our DFT code", "by_charge": {"+2": {"nearest_atoms_Å": {"S": [2.44, 2.44, 2.45, 2.56], "Pb": [2.8, 2.97, 3.04]}, "largest_move_of_a_host_atom_Å": 0.44, "the_cell's_moment_μB": 4, "moment_on_the_guest_μB": 3.62, "highest_filled_orbital": {"eV": -0.51, "percent_on_the_guest": 1}, "lowest_empty_orbital": {"eV": 0.89, "percent_on_the_guest": 2}}, "+1": {"nearest_atoms_Å": {"S": [2.54, 2.54, 2.55, 2.56], "Pb": [2.9, 2.91, 2.91, 2.91]}, "largest_move_of_a_host_atom_Å": 0.35, "the_cell's_moment_μB": 5, "moment_on_the_guest_μB": 4.12, "highest_filled_orbital": {"eV": -0.2, "percent_on_the_guest": 26}, "lowest_empty_orbital": {"eV": 0.89, "percent_on_the_guest": 4}}}}}, "structure": {"host": {"relaxed_in": "r²SCAN+rVV10", "relaxed_by": "our DFT code", "cell": {"a": 5.942}, "sites": [["Pb", "4a", 0, 0, 0], ["S", "4b", 0.5, 0.5, 0.5]], "starting_structure": "a measured one from the Crystallography Open Database"}, "defect_in_r²SCAN+rVV10": {"supercell_vectors_Å": [[8.913, 0.0, -8.913], [0.0, 8.913, -8.913], [8.913, 8.913, 0.0]], "the_16_nearest_atoms_from_the_guest_by_charge_Å": {"+3": [["S", -1.54, -0.91, -1.54], ["S", 1.54, -0.9, 1.54], ["S", -1.25, 1.58, 1.26], ["S", 1.25, 1.58, -1.26], ["Pb", 1.71, -1.48, -1.72], ["Pb", -1.72, -1.48, 1.71], ["Pb", -1.7, 2.02, -1.7], ["Pb", 1.7, 2.03, 1.69], ["Pb", 1.53, -4.16, 1.53], ["Pb", -1.54, -4.16, -1.54], ["S", -1.47, -4.22, 1.47], ["S", 1.47, -4.23, -1.47], ["S", -4.4, -1.2, 1.5], ["S", -1.5, -1.21, 4.4], ["S", 4.4, -1.2, -1.5], ["S", 1.5, -1.2, -4.4]], "+2": [["S", -1.38, -1.13, -1.62], ["S", 1.62, -1.12, 1.39], ["S", 1.42, 1.41, -1.4], ["S", -1.32, 1.65, 1.33], ["Pb", -1.66, -1.58, 1.63], ["Pb", 1.74, -1.56, -1.79], ["Pb", 1.75, 1.89, 1.58], ["Pb", -1.61, 1.86, -1.79], ["S", -1.39, -4.29, 1.41], ["S", -1.41, -1.33, 4.34], ["S", -4.35, -1.32, 1.43], ["Pb", 1.57, -4.28, 1.39], ["Pb", -1.45, -4.29, -1.64], ["Pb", 1.57, -1.33, 4.36], ["Pb", -1.44, 1.67, 4.32], ["Pb", -4.4, -1.33, -1.61]], "+1": [["S", 1.46, 1.4, -1.44], ["S", -1.44, 1.39, 1.46], ["S", -1.44, -1.45, -1.44], ["S", 1.45, -1.45, 1.46], ["Pb", 1.68, 1.65, 1.68], ["Pb", -1.7, 1.63, -1.69], ["Pb", 1.66, -1.71, -1.68], ["Pb", -1.69, -1.7, 1.66], ["Pb", 1.46, 4.41, -1.51], ["Pb", -1.51, 4.41, 1.47], ["Pb", 4.44, 1.45, -1.5], ["Pb", -1.51, 1.45, 4.44], ["Pb", 4.43, -1.53, 1.48], ["Pb", 1.48, 1.45, -4.46], ["Pb", 1.47, -1.53, 4.44], ["Pb", -4.47, 1.45, 1.48]]}}}, "notes": {"on all the methods": ["Charges from +4 to 0 were calculated, in a supercell of 54 atoms whose images lie 12.6 Å apart. There, at one mean-value k-point, away from Γ, VASP relaxed 41 defect structures with PBEsol, and then, with r²SCAN+rVV10, the best at each charge that the defect held. A relaxation stops, often at its first step in the second functional, once it is predicted to gain under 4 meV more in the first or 8 meV in the second (16 after its first step), and that gain is counted. One that runs out of steps may have up to 50 meV left. The size correction (after Kumagai and Oba) uses a static permittivity of over 200. Of the structures in PBEsol, 16 began from random places, at charges of +4, +3, +2 and +1. Where PBEsol left other forms near the best there, the lowest few were relaxed in r²SCAN+rVV10 too. Last, two in PBEsol began from the best structure of a nearby charge. That stage found no clearly lower state that is counted.", "Only its likeliest places and some random ones were calculated, so a lower one may have been missed.", "A guest that takes a host atom's site, and leaves that atom between the others, can count as this defect too, but the search often misses such forms. The values aren't compared with those of the two as separate defects, which may cost less.", "Only the nearest neighbours are listed, so longer bonds may be left out.", "Every value leaves out spin–orbit coupling, which in r²SCAN+rVV10 narrows the host's gap by 0.48 eV (82%).", "The host was relaxed with its symmetry kept. On a coarser k-mesh that both codes took, VASP's gap with the supercell's PAW files differs from our DFT code's in HSE06 by +0.011 eV (+1.4%), and in DD-RSH-CAM by +0.051 eV (+8.7%). The conduction-band bottom is set by our DFT code's gap, so depths below it from VASP's cells would change by as much against VASP's own.", "DD-RSH-CAM's share of exact exchange comes from the electronic permittivity in r²SCAN, and wasn't made self-consistent. Fitted to the screening in the random-phase approximation on r²SCAN's bands, its inverse range is 1.22 Å⁻¹.", "Spin–orbit coupling closes the host's gap in r²SCAN, or nearly does, and may invert its bands, so that gap's change may understate how far the edges move.", "The search can still miss a lower structure. In 91 settled defects of a random sample, twelve further random starting structures at each charge that they held lowered the least energy at some Fermi level by over 0.1 eV in 11, in r²SCAN's first supercell. The median of those falls was 0.4 eV (17% of the gap), and the largest 1.9 eV. Counting unstable charges too, 27 of 424 states fell by over 0.1 eV. This record's values include no such further random structures.", "To scale any error here, 0.1 eV is 12% of this crystal's gap in HSE06. The tests and other runs of ours that the methods' notes cite mostly used earlier builds of the programs."], "on r²SCAN+rVV10": ["Aligned by the mean electrostatic potential, HSE06's valence-band top lies 0.15 eV below r²SCAN+rVV10's, and its conduction-band bottom 0.06 eV above r²SCAN+rVV10's, whose gap is 0.60 eV with the supercell's settings. Unless it is said below, a deep level stays put while those edges move, so its depth changes by that edge's shift.", "With r²SCAN+rVV10, VASP also relaxed the states that are stable or nearly so in a larger supercell, of 128 atoms whose images lie 16.8 Å apart, and corrected them likewise. That changed their energies by +0.16 eV at +3, +0.06 eV at +2 and −0.02 eV at +1. In that cell they and the perfect crystal were last relaxed with four k-points in place of one, which by itself changed their energies by up to 0.04 eV. The results include those changes, while the structures and the relaxation that follows a capture are the first cell's. Any other charge takes the change of the nearest one that was repeated. Counting from the valence-band top, the first cell alone gave (+3/+2) at 0.15 eV; (+2/+1) at 0.41 eV; (+1/0) not settled.", "The level (+1/0) isn't given: a further electron may well be held like the one before it, but this method can't show how deeply. It isn't known whether the defect can turn negative.", "At a charge of +3, with three unpaired electrons and 92% of the atoms' spin on one Cr, it has 4 S at 2.36 Å and 2 Pb at 2.84 Å. At a charge of +2, with four unpaired electrons and 92% of the atoms' spin on one Cr, it has 4 S at 2.41 to 2.49 Å and 1 Pb at 2.81 Å. At a charge of +1, with five unpaired electrons and 88% of the atoms' spin on one Cr, it has 4 S at 2.48 to 2.51 Å and 4 Pb at 2.89 to 2.92 Å.", "From its element at 0 K, whatever else that would form, it costs 0.69 eV less.", "At a charge of +2 the defect can capture an electron from the conduction-band bottom, which frees 0.48 eV. The atoms then move, by 4.0 amu^½ Å in mass-weighted distance, and give 0.33 eV to phonons, so the emission peaks at 0.14 eV. Of that relaxation, 0.10 eV is the correction for the cell's size, mostly for the ions' polarisation beyond it. The motion and its forces are only those within the cell. By the forces that set off that motion, the phonons' mean energy is 22 meV, and so the Huang–Rhys factor is 15. That makes the band 0.20 eV wide at half its height in the cold, and 0.32 eV at 300 K. The two states' parabolas cross 0.02 eV up, which is the classical barrier to capture without light. Any error in HSE06's gap passes into these energies. Stiff modes rule the phonons' mean energy, so the Huang–Rhys factor is a lower bound. This isn't the light of a transition within Cr's own d or f shells, which wasn't calculated. By these energies so much of what the capture frees goes to phonons that it would hardly give light, so its peak and width are only for information. In our tests of an earlier version of this method in GaN, emission peaks were 0.15 to 0.9 eV too low, or 4 to 26% of its gap.", "Where Cr has a partly filled d or f shell, its levels are less sure, since r²SCAN misplaces such a shell. That near the valence-band top, and at so high a charge, (+3/+2) may not lie in the gap at all, given the error of the correction for the cell's size.", "These further numbers aren't settled. By r²SCAN+rVV10's own states, at +4, +3, +2, +1 and 0, (+1/0) lies 2.44 eV inside the conduction band. A level so far inside a band says little of the defect, since one of its two states is then far from the lowest at its charge.", "These numbers aren't settled, and are only for information. With the Fermi level at the valence-band top, the formation energy came out at 2.13 eV or less at a charge of 0. A bound isn't a run's energy, but that of the next charge with a weakly bound carrier added.", "At a charge of +4, where it isn't stable, the last carriers may be the band's own, which only so small a cell holds near the defect. The level (+3/+2) lies inside r²SCAN's own valence band, and would leave the gap if it moved with that edge to HSE06's.", "The chemical potentials rest on energies at 0 K in r²SCAN+rVV10, by our DFT code, of the elements, the host and any competing phases, each relaxed within its symmetry and searched for lower magnetic states in small cells. Those phases were picked from lists of known and predicted crystals by earlier calculations and learned potentials' estimates, so one may have been missed. Unmeasured cells that seem to be only the host with a little of the guest weren't counted.", "The potentials depend on a compound of which our lists have no measured structure. If it isn't really so stable, the defect would usually cost less."], "on HSE06": ["Our DFT code then relaxed the perfect cell and six of the defect's structures in HSE06, on the same lattice but without dispersion forces. The perfect cell's atoms hardly moved. The valence-band top is the perfect cell's highest level, moved by HSE06's step from its k-point to the true top, and the gap of 0.8 eV is HSE06's by our DFT code.", "At each structure's end our DFT code searched for a lower electronic state, with the net spin free. The atoms were held in that search, so it can miss a state that is lower only once they have moved. At a charge of 0 it found a state 2.43 eV lower, with a net moment of 4.0 μB, which isn't counted, since a carrier is in a band or a wide orbital there, which gains too much by exchange with itself in so small a cell.", "With r²SCAN+rVV10, VASP also relaxed the states that are stable or nearly so in a larger supercell, of 128 atoms whose images lie 16.8 Å apart, and corrected them likewise. That changed their energies by +0.16 eV at +3, +0.06 eV at +2 and −0.02 eV at +1. In that cell they and the perfect crystal were last relaxed with four k-points in place of one, which by itself changed their energies by up to 0.04 eV. HSE06 wasn't run in that cell, and its energies at those charges are given the same changes. Any other charge takes the change of the nearest one that was repeated.", "As the Fermi level rises through the gap, the defect's charge goes from +2 to +1, then 0. (+2/+1) lies 0.39 eV above the valence-band top and 0.42 eV below the conduction-band bottom. (+1/0) isn't settled: at a charge of 0, a further electron may well be held like the one before it, but this method can't show by how much. It isn't known whether the defect can turn negative.", "Counting from the valence-band top, the study from r²SCAN+rVV10's energies, in the same gap, has (+3/+2) at 0.06 eV; (+2/+1) at 0.33 eV; (+1/0) not settled.", "At a charge of +2, with four unpaired electrons and 86% of the atoms' spin on one Cr, it has 4 S at 2.42 to 2.54 Å and 1 Pb at 2.76 Å. At a charge of +1, with five unpaired electrons and 79% of the atoms' spin on one Cr, it has 4 S at 2.51 Å and 4 Pb at 2.90 Å.", "The defect's own relaxation in HSE06 gained 0.03 eV at +4, 0.03 eV at +3, 0.04 eV at +2, 0.01 eV at +1 and 0.12 eV at 0.", "At a charge of +2 the defect can capture an electron from the conduction-band bottom, which frees 0.42 eV. The atoms then move, by 4.6 amu^½ Å in mass-weighted distance, and give 0.42 eV to phonons, which is more than that, so it gives off no light. Of that relaxation, 0.12 eV is the correction for the cell's size, mostly for the ions' polarisation beyond it. The motion and its forces are only those within the cell. By the forces that set off that motion, the phonons' mean energy is 21 meV, and so the Huang–Rhys factor is 20. The two states' parabolas cross 0.00 eV up, which is the classical barrier to capture without light. Any error in HSE06's gap passes into these energies. Stiff modes rule the phonons' mean energy, so the Huang–Rhys factor is a lower bound. This isn't the light of a transition within Cr's own d or f shells, which wasn't calculated. This hybrid's light, as it's calculated here, wasn't checked against measurement.", "Where Cr has a partly filled d or f shell, its levels are less sure, since its starting structures and spins come from semilocal functionals, and a hybrid too can misplace such a shell.", "These further numbers aren't settled. Another state at a charge of 0 isn't counted, since some of the charge is in a band. If it is counted, then by HSE06's own states, at +4, +3, +2, +1 and 0, (+1/0) lies 0.17 eV inside the conduction band. The energy of so spread an electron depends on the cell. At its one k-point, the perfect crystal's lowest empty level lies 0.35 eV above the conduction-band bottom, and the electron gains up to 0.09 eV by exchange with itself."], "on DD-RSH-CAM": ["Our DFT code then relaxed the perfect cell and six of the defect's structures in DD-RSH-CAM, on the same lattice but without dispersion forces. The perfect cell's atoms hardly moved. The valence-band top is the perfect cell's highest level, moved by DD-RSH-CAM's step from its k-point to the true top, and the gap of 0.6 eV is DD-RSH-CAM's by our DFT code. DD-RSH-CAM's share of exact exchange falls from 100% at short range to 7% at long range, which is the inverse of the crystal's electronic permittivity, and is half way between at 0.4 Å.", "At each structure's end our DFT code searched for a lower electronic state, with the net spin free. The atoms were held in that search, so it can miss a state that is lower only once they have moved. At a charge of 0 it found a state 2.80 eV lower, with a net moment of 4.0 μB, which isn't counted, since a carrier is in a band or a wide orbital there, which gains too much by exchange with itself in so small a cell.", "With r²SCAN+rVV10, VASP also relaxed the states that are stable or nearly so in a larger supercell, of 128 atoms whose images lie 16.8 Å apart, and corrected them likewise. That changed their energies by +0.16 eV at +3, +0.06 eV at +2 and −0.02 eV at +1. In that cell they and the perfect crystal were last relaxed with four k-points in place of one, which by itself changed their energies by up to 0.04 eV. DD-RSH-CAM wasn't run in that cell, and its energies at those charges are given the same changes. Any other charge takes the change of the nearest one that was repeated.", "As the Fermi level rises through the gap, the defect's charge goes from +2 to +1, then 0. (+2/+1) lies 0.44 eV above the valence-band top and 0.15 eV below the conduction-band bottom. (+1/0) isn't settled: at a charge of 0, a further electron may well be held like the one before it, but this method can't show by how much. It isn't known whether the defect can turn negative.", "Counting from the valence-band top, the study from r²SCAN+rVV10's energies, in HSE06's gap of 0.8 eV, has (+3/+2) at 0.06 eV; (+2/+1) at 0.33 eV; (+1/0) not settled. That puts (+3/+2) 0.75 eV and (+2/+1) 0.48 eV below HSE06's conduction-band bottom.", "At a charge of +2, with four unpaired electrons and 89% of the atoms' spin on one Cr, it has 4 S at 2.44 to 2.56 Å and 2 Pb at 2.80 to 2.97 Å. At a charge of +1, with five unpaired electrons and 82% of the atoms' spin on one Cr, it has 4 S at 2.55 Å and 4 Pb at 2.91 Å.", "In DD-RSH-CAM some of the charge is in a band at a charge of +4, so that state is left out.", "The defect's own relaxation in DD-RSH-CAM gained 0.03 eV at +3, 0.04 eV at +2, 0.03 eV at +1 and 0.70 eV at 0.", "At a charge of +1 the defect can capture a hole from the valence-band top, which frees 0.44 eV. The atoms then move, by 4.3 amu^½ Å in mass-weighted distance, and give 0.35 eV to phonons, so the emission peaks at 0.09 eV. Of that relaxation, 0.11 eV is the correction for the cell's size, mostly for the ions' polarisation beyond it. The motion and its forces are only those within the cell. By the forces that set off that motion, the phonons' mean energy is 21 meV, and so the Huang–Rhys factor is 17. That makes the band 0.20 eV wide at half its height in the cold, and 0.32 eV at 300 K. The two states' parabolas cross 0.01 eV up, which is the classical barrier to capture without light. Any error in DD-RSH-CAM's gap passes into these energies. Stiff modes rule the phonons' mean energy, so the Huang–Rhys factor is a lower bound. This isn't the light of a transition within Cr's own d or f shells, which wasn't calculated. By these energies so much of what the capture frees goes to phonons that it would hardly give light, so its peak and width are only for information. This hybrid's light, as it's calculated here, wasn't checked against measurement.", "Where Cr has a partly filled d or f shell, its levels are less sure, since its starting structures and spins come from semilocal functionals, and a hybrid too can misplace such a shell.", "These further numbers aren't settled. Another state at a charge of 0 isn't counted, since some of the charge is in a band. If it is counted, then by DD-RSH-CAM's own states, at +4, +3, +2, +1 and 0, (+1/0) lies 0.17 eV inside the conduction band. The energy of so spread an electron depends on the cell. At its one k-point, the perfect crystal's lowest empty level lies 0.37 eV above the conduction-band bottom, and the electron gains up to 0.12 eV by exchange with itself."]}, "run_times": ["HSE06 single point, with a search for lower states, in our DFT code, 2 runs (54 to 55 atoms): 231 to 847 s each on 8 vCPUs (AMD EPYC, Intel Xeon).", "HSE06 relaxation, with a search for lower states, in our DFT code, 8 runs (54 to 55 atoms): 129 to 3,300 s each on 8 vCPUs (AMD EPYC, Intel Xeon).", "HSE06 band edges of the host in our DFT code (2 atoms): 14 s on 16 vCPUs (Intel Xeon).", "DD-RSH-CAM single point, with a search for lower states, in our DFT code, 2 runs (54 to 55 atoms): 337 to 3,891 s each on 8 vCPUs (Intel Xeon).", "DD-RSH-CAM relaxation, with a search for lower states, in our DFT code, 9 runs (54 to 55 atoms): 264 to 4,137 s each on 8 vCPUs (AMD EPYC, Intel Xeon).", "DD-RSH-CAM band edges of the host in our DFT code (2 atoms): 18 s on 16 vCPUs (Intel Xeon).", "HSE06 single point of a reference in our DFT code (2 atoms): 29 s on 8 vCPUs (AMD EPYC).", "r²SCAN+rVV10 single point, with a search for lower states, in our DFT code, 4 runs (54 to 55 atoms): 44 to 118 s each on 8 vCPUs (AMD EPYC, Intel Xeon).", "r²SCAN+rVV10 single point of a reference in our DFT code (2 atoms): 6 s on 8 vCPUs (AMD EPYC)."]}